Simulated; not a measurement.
{"film": "amorphous Ga–Zn oxide (Ga:Zn = 1:5)", "defect": "an oxygen vacancy", "method": "Plane-wave PAW DFT in VASP 6.6.1, with the potentials In_d, Ga_d_GW, Zn, O and H, at 450 eV, in a periodic amorphous cell of about 72 metal atoms, made self-consistent at the one k-point (¼, ¼, ¼). Each run begins with a rough one in PBEsol, which in a charged cell gives a BRMIX warning, as it starts from neutral atoms. Every run is a single point at a structure that r²SCAN relaxed in our DFT code, in a cell that a learned potential had quenched. A defect's structure is a minimum from a search about one site. It needn't be the lowest there, nor its charge the stable one. The cell has one defect for about 100 O, and a uniform background cancels any charge. Its O are matched to the perfect film's by the least movement, which also names any vacant site, and a distance from the defect is from the nearest of that site and its H. r²SCAN and LAK are meta-GGAs, and HSE06 is a screened hybrid. A quadrupole coupling, as NMR sees it, is C_Q = eQV_zz/h, where V_zz is the largest principal value in size of the electric field gradient at the nucleus, with the atoms at rest and no spin. η is that tensor's asymmetry, from 0 to 1, and near 1 the sign of C_Q means little. Q is 2.85783 for ²H, −25.58 for ¹⁷O, 772 for ¹¹⁵In, 107 for ⁷¹Ga and 122 for ⁶⁷Zn, in mb (Pyykkö, Mol. Phys. 116, 1328, 2018), the last good to 8%. The cores are frozen, so their polarisation is left out. The atoms described are any H, any hydroxyl's O, the nearest metal to any H on metal and, where electrons are trapped, the nearby metal or pair of metals whose spheres gain most s electrons in r²SCAN. Beside an H, those must also match the metals that hold the electrons in our DFT code. If that leaves no O or no metal, the most changed one is added, which is that within 4 Å whose 1s level the defect moves most, up or down. In, Ga and Zn count as bonded to O within 2.65, 2.35 and 2.5 Å, and to H within 2.45, 2.2 and 2.25, and H to O within 1.3.", "film's_making": "The film is modelled by 7 cubic, periodic and stoichiometric cells of 150 atoms, with no surface and no hydrogen of their own. A learned potential cooled each from a melt, at 30 K/ps from 1,900 to 700 K, at no pressure. Most compositions were cooled more slowly, but those like this one then tend to crystallise. 1 more of this film's cells was dropped for beginning to crystallise. r²SCAN relaxed the cells to zero pressure, though a cube keeps a shear stress of about 1 GPa, and aged them: it put a vacancy (neutral, and +2) or a proton at each O, or a hydride beside each metal atom, relaxed, undid that and relaxed again, and kept any form that was over 0.04 eV lower with no O–O or metal–metal bond. A wider search can still find lower ones. A sputtered or ALD film isn't made so, and its structure may differ.", "known_errors": "Against PySCF's r²SCAN with all electrons in 11 small molecules, the gradients at In, Ga and Zn were on average 10 to 12% too small with the usual potentials, and 2 to 4% with semicore ones, which free the next s and p shells. With either they were about 4% too small at O, and 3% too large at H. In four cells of amorphous InGaZnO₄, semicore potentials raised In's by 10%, Ga's by 9% and Zn's by 4%. No value here is corrected for that. In five defects' cells with the usual potentials, a cutoff of 600 eV or four k-points moved an element's in r²SCAN by under 1% on average. No larger cell was tried, and no second code has repeated a film.", "lab_check": "Against seven measured couplings of Zn, Ga and O in crystalline oxides and hydroxides, r²SCAN's median miss was 20%, which misses our bar of 15%, LAK's 20% and HSE06's 18%. r²SCAN's were 20 to 26% too small at three Ga, 43% at the one Zn, and up to 17% too large at three O. With semicore potentials, which we tried afterwards, its median miss was 18%. We found none at In or H, or in a film.", "series": "Quadrupole couplings: oxygen vacancies in amorphous Ga–Zn oxide (Ga:Zn = 1:5)", "cell": {"name": "cell 3, site 90", "atoms_with_no_defect": "Ga12 Zn60 O78", "side_Å": 12.41, "film's_density_g/cm³": 5.27}, "charge": "0", "metals_about_the_vacant_site_in_the_perfect_film": "Zn4", "atoms_within_4_Å_of_the_defect_or_described_below,_by_their_numbers_in_this_cell,_xyz_in_Å": "the vacant site: 0.00 0.00 0.00; Zn 45: 0.81 -0.24 -1.41; Zn 22: -1.49 -0.33 -0.85; Zn 38: 0.05 1.83 0.29; Zn 58: 0.28 -0.33 2.31; O 128: 1.87 1.46 -0.69; O 117: -2.46 1.09 0.02; O 109: -0.42 1.53 2.20; O 126: 2.10 -0.76 1.64; O 119: 2.38 -1.35 -1.17; O 141: -1.05 -1.77 2.32; Zn 44: 3.12 0.10 0.12; O 127: -2.24 -2.12 -0.54; O 79: -0.62 2.81 -1.29; Zn 13: 1.97 -2.42 0.46; Ga 0: -1.22 -2.86 0.84; O 124: 0.55 0.68 -3.29; O 85: 0.42 -3.49 0.39; Zn 39: 1.28 2.36 -2.37; O 116: -2.34 -0.39 -2.78; O 107: 1.17 3.41 1.12; Zn 55: -2.55 2.66 -1.08", "about_this_form": ["In r²SCAN this form's highest filled level lies 0.3 to 0.7 eV under the conduction edge. "], "nuclei": [{"nucleus": "¹⁷O of atom 141", "is": "the most changed O within 4 Å", "neighbours_(and_how_many_O_each_metal_has)": "Ga at 1.85 Å (4 O), Zn at 1.93 Å (4 O), Zn at 1.96 Å (4 O)", "from_the_defect_Å": 3.1, "in_the_perfect_film": "Ga at 1.89 Å (4 O), Zn at 1.96 Å (4 O), Zn at 2.08 Å (5 O), Zn at 2.23 Å (4 O)", "moved_from_there_Å": 0.44, "in_the_perfect_film_in_r²SCAN": {"C_Q_MHz": 2.69, "η": 0.42}, "C_Q_MHz": {"r²SCAN": 5.04, "LAK": 4.57, "HSE06": 5.26}, "η": {"r²SCAN": 0.11, "LAK": 0.11, "HSE06": 0.1}}, {"nucleus": "⁶⁷Zn of atom 45", "is": "a metal with a share of the trapped electrons", "neighbours": "O at 1.94, 2.10 and 2.13 Å; nearest metal Zn at 2.38 Å", "from_the_defect_Å": 1.65, "in_the_perfect_film": "O at 1.89, 1.93, 1.95 and 2.11 Å; nearest metal Zn at 2.66 Å", "moved_from_there_Å": 0.43, "s_electrons_gained_in_r²SCAN": 0.1, "in_the_perfect_film_in_r²SCAN": {"C_Q_MHz": 25.6, "η": 0.4}, "C_Q_MHz": {"r²SCAN": -24.3, "LAK": -25.1, "HSE06": -25.7}, "η": {"r²SCAN": 0.71, "LAK": 0.7, "HSE06": 0.7}}, {"nucleus": "⁶⁷Zn of atom 22", "is": "a metal with a share of the trapped electrons", "neighbours": "O at 1.92, 1.97 and 2.11 Å; nearest metal Zn at 2.38 Å", "from_the_defect_Å": 1.75, "in_the_perfect_film": "O at 1.91, 1.93, 1.96 and 2.00 Å; nearest metal Zn at 2.91 Å", "moved_from_there_Å": 0.28, "s_electrons_gained_in_r²SCAN": 0.08, "in_the_perfect_film_in_r²SCAN": {"C_Q_MHz": 24.0, "η": 0.63}, "C_Q_MHz": {"r²SCAN": 20.1, "LAK": 20.9, "HSE06": 21.6}, "η": {"r²SCAN": 0.22, "LAK": 0.21, "HSE06": 0.25}}], "other_atoms_within_4_Å": {"columns": "the atom (and its neighbours), its distance from the defect in Å, C_Q in MHz in the perfect film in r²SCAN, the same here in r²SCAN, LAK and HSE06, and η here in r²SCAN", "rows": ["Zn 38 (4 O, was 5 O) 1.86 25.0 -18.8 -19.1 -19.1 0.38", "Zn 58 (4 O, was 5 O) 2.35 9.0 18.5 18.9 18.8 0.13", "O 128 (Zn5) 2.47 2.49 2.14 2.02 2.20 0.31", "O 117 (Zn3, was Zn4) 2.69 2.56 3.31 3.07 3.37 0.73", "O 109 (GaZn3) 2.72 2.01 -2.46 -2.30 -2.50 0.70", "O 126 (Zn4) 2.77 -1.97 -2.69 -2.62 -2.74 0.61", "O 119 (GaZn3) 2.98 3.15 2.91 2.77 2.99 0.90", "Zn 44 (5 O) 3.12 -20.2 -14.8 -15.0 -15.3 0.17", "O 127 (GaZn3) 3.14 2.53 2.62 2.33 2.73 0.65", "O 79 (GaZn3) 3.15 2.40 -2.43 -2.27 -2.57 0.91", "Zn 13 (4 O) 3.16 15.3 -17.1 -17.3 -17.7 0.97", "Ga 0 (4 O) 3.22 -14.6 11.2 11.2 11.7 0.60", "O 124 (GaZn3) 3.40 5.17 4.99 4.64 5.17 0.43", "O 85 (GaZn2) 3.54 4.52 4.53 4.10 4.75 0.23", "Zn 39 (5 O) 3.58 13.7 13.9 14.2 14.0 0.23", "O 116 (GaZn3) 3.65 3.26 2.68 2.49 2.86 0.31", "O 107 (GaZn3) 3.77 -2.48 -2.82 -2.73 -2.93 0.46", "Zn 55 (4 O) 3.85 14.0 -13.5 -13.7 -14.2 0.66"]}, "run_times": ["r²SCAN ground state, with core levels and field gradients, in VASP, 2 runs (149 to 150 atoms): 329 to 377 s each on 16 vCPUs (AMD EPYC).", "LAK ground state, with core levels and field gradients, in VASP (149 atoms): 752 s on 16 vCPUs (AMD EPYC).", "HSE06 ground state, with core levels and field gradients, in VASP (149 atoms): 2,302 s on 16 vCPUs (AMD EPYC)."]}